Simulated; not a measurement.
{"formula": "Ru5Al4Ge", "space_group": "P4/mmm", "property": "surface energy and work function", "of": {"face": "(1 0 1)", "termination": "half a plane of RuGe, with RuAl at 0.59 Å beneath it as cut"}, "method": {"name": "r²SCAN on a slab", "program": "dft", "known_error": "In our r²SCAN tests, work functions were 0.2 eV too low on average and up to 0.7 (37 faces of 16 crystals), and five elements' mean surface energies within 21% of measurement; compounds' are untested."}, "notes": ["The surface stress is rough: in our test on one face of a metal, it went from 0.8 to 1.9 N/m with the mesh and the thickness.", "The cut leaves half of one plane on each side, and a face that ends in a whole plane can have very different values.", "The cut breaks 35.2 Ru–Al (2.56 to 2.63 Å), 15.4 Ru–Ru (2.98 to 2.99 Å) and 8.8 Ru–Ge (2.56 Å) bonds per nm², besides 8.8 Al–Al (2.99 Å) and 2.2 Al–Ge (3.02 Å) contacts, for the two new faces together.", "The slab is bare and stoichiometric. A learned potential (PET-OMat) chose its cut and starting positions, from which r²SCAN relaxed it. A reconstruction may have been missed, and no other thickness was tried."], "structure": {"cell": {"a": 2.987, "c": 14.906}, "sites": [["Ru", "1a", 0, 0, 0], ["Ru", "2g", 0, 0, 0.1999], ["Ru", "2g", 0, 0, 0.4029], ["Al", "2h", 0.5, 0.5, 0.0995], ["Al", "2h", 0.5, 0.5, 0.2974], ["Ge", "1d", 0.5, 0.5, 0.5]], "relaxed_in": "r²SCAN", "starting_structure": "a calculated one from the Alexandria database", "slab": {"atoms": 80, "thickness_A": 11.7, "surface_cell": {"a": 5.97, "b": 15.2, "gamma": 90.0}}}, "values": {"surface_energy_J_per_m2": 2.66, "work_function_eV": 4.09, "tensile_surface_stress_averaged_over_directions_N_per_m": 1.2, "outer_atoms_move_out_from_slab_middle_A": {"Ge": -0.18, "Ru": -0.2}}, "ground_state": {"method": "r²SCAN", "program": "dft", "energy_above_hull_meV_per_atom": 21, "magnetic_order": "none"}, "notes_on_the_results": {"notes": ["Another cut of this face gives 2.62 J/m²."]}, "run_times": {"this_property": ["The learned potential PET-OMat, first guess at the structure, which DFT may not use (10 atoms): 9 s on 4 vCPUs (AMD EPYC).", "The learned potential PET-OMat, screening and relaxations of candidate slabs, 3 runs (at most 112 atoms): from 49 s (1 face) to 2.5 min (15 faces) on 16 vCPUs (AMD EPYC), summing to 4.3 min.", "r²SCAN relaxation in a fixed cell, 4 runs (cell with vacuum): from 29 s (20 atoms, 81 k-points, 4 steps) to 2.6 min (80 atoms, 21 k-points, 7 steps) on 16 vCPUs, summing to 4.8 min.", "r²SCAN single point, 8 runs: from 16 s (10 atoms, 1,748 k-points) to 1.9 min (80 atoms, 40 k-points, cell with vacuum) on 16 vCPUs, summing to 7.2 min.", "Together these used 4.4 vCPU-hours.", "These runs were for 4 cuts of its faces together."]}}